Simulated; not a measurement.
{"formula": "C14H6CuN7", "space_group": "C222_1", "property": "Bader charges", "method": {"name": "r²SCAN+rVV10, with Bader's analysis of the density", "program": "our DFT code", "known_error": "In our tests on over 100 crystals, our DFT code's and VASP's mean charges of an element differed by 0.01 e in the median, and by about 0.3 e at most, in perchlorates, where our DFT code's match a calculation with all the electrons."}, "notes": ["Sites are numbered by element in the order of the structure's list, and are given only where an element's atoms differ by 0.05 e or more.", "A Bader charge is not an oxidation state: in a salt it's usually smaller, and in an alloy it also counts how the atoms share the space.", "Our own script averages the atoms' charges, and gives any maximum of the density on a bond between two like atoms of a non-metal or metalloid to those atoms.", "The remaining notes are on the crystal's structure and ground state.", "The gap in r²SCAN+rVV10 is typically 20 to 30% too narrow, by our tests."], "values": {"mean_charges_e": {"Cu": 0.95, "C": 0.54, "N": -1.31, "H": 0.12}, "charges_of_unlike_sites_e": {"C1": 0.16, "C2": 0.93, "C3": 0.14, "C4": 0.92, "C5": 0.07, "C6": 0.98, "C7": 0.16, "C8": 0.93, "N1": -1.24, "N2": -1.4, "N3": -1.33, "N4": -1.25}, "mean_basin_volumes_Å3": {"Cu": 12.4, "C": 10.1, "N": 21.1, "H": 6.6}}, "structure": {"cell": {"a": 4.765, "b": 19.667, "c": 15.524}, "sites": [["Cu", "4a", 0.1996, 0, 0], ["C", "4b", 0, 0.014, 0.25], ["C", "4b", 0, 0.9427, 0.25], ["C", "8c", 0.1061, 0.1252, 0.2816], ["C", "8c", 0.1194, 0.4641, 0.8582], ["C", "8c", 0.1165, 0.3305, 0.0811], ["C", "8c", 0.1883, 0.1192, 0.5504], ["C", "8c", 0.1725, 0.0565, 0.3007], ["C", "8c", 0.2334, 0.1807, 0.3228], ["N", "4b", 0, 0.8838, 0.25], ["N", "8c", 0.0335, 0.0782, 0.5268], ["N", "8c", 0.0588, 0.4795, 0.5949], ["N", "8c", 0.1545, 0.2761, 0.8603], ["H", "8c", -0.0516, 0.3551, 0.1174], ["H", "8c", 0.0257, 0.3032, 0.0266], ["H", "8c", 0.2721, 0.205, 0.6228]], "relaxed_in": "r²SCAN+rVV10", "starting_structure": "a measured one from the Crystallography Open Database"}, "ground_state": {"method": "r²SCAN+rVV10", "program": "our DFT code", "energy_above_hull_meV_per_atom": 352, "magnetic_order": "none"}, "notes_on_the_results": {"notes": ["The basins leave out 6% of the cell, where the density is under 0.001 electrons per bohr³.", "The remaining notes are on the crystal's structure and ground state.", "Its volume ends 7% smaller than in the measured structure from which it began. The calculation leaves out thermal and zero-point expansion."]}, "run_times": {"this_property": ["Our DFT code, r²SCAN+rVV10 single point with Bader charges (56 atoms, 81 k-points): 53 s on 16 vCPUs (AMD EPYC)."]}}